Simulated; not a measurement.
{"formula": "Y2Sn5", "space_group": "Pmmn", "property": "electric field gradients and quadrupole couplings", "method": {"name": "r²SCAN", "program": "dft", "known_error": "In our tests on 74 crystals, 83 quadrupole couplings of various elements lay typically 10% from the measured ones, and within 25% four times in five, though small ones can be far off."}, "notes": ["The gradients are for atoms at rest. Vzz is the tensor's principal value of largest size. A site's number counts its element's sites in the structure's order.", "Spin–orbit coupling is left out, which can move the gradients at and beside Sn. In our tests it moved some heavy elements' by next to nothing, and Bi's in Bi₂Se₃ by over half."], "caution": "Some of these results are doubtful; see the notes after them.", "values": {"sites": {"Y1": {"Vzz_1e21_V_per_m2": -0.88, "asymmetry": 0.25}, "Y2": {"Vzz_1e21_V_per_m2": 1.15, "asymmetry": 0.95}, "Sn1": {"Vzz_1e21_V_per_m2": 10.5, "asymmetry": 0.85, "Vzz_axis": "along b"}, "Sn2": {"Vzz_1e21_V_per_m2": 10.1, "asymmetry": 0.72, "Vzz_axis": "along a"}, "Sn3": {"Vzz_1e21_V_per_m2": 19.0, "asymmetry": 0.81, "Vzz_axis": "along c"}, "Sn4": {"Vzz_1e21_V_per_m2": -14.5, "asymmetry": 0.02, "Vzz_axis": "along c"}, "Sn5": {"Vzz_1e21_V_per_m2": 15.6, "asymmetry": 0.94, "Vzz_axis": "along c"}}}, "structure": {"origin_choice": 2, "cell": {"a": 4.335, "b": 4.423, "c": 19.383}, "sites": [["Y", "2a", 0.25, 0.25, 0.1276], ["Y", "2b", 0.25, 0.75, 0.6977], ["Sn", "2a", 0.25, 0.25, 0.4261], ["Sn", "2a", 0.25, 0.25, 0.5753], ["Sn", "2a", 0.25, 0.25, 0.8408], ["Sn", "2b", 0.25, 0.75, 0.0019], ["Sn", "2b", 0.25, 0.75, 0.2629]], "relaxed_in": "r²SCAN", "starting_structure": "a calculated one from the Materials Cloud three-dimensional crystals database, as copied in the data set Massive Atomic Diversity"}, "ground_state": {"method": "r²SCAN", "program": "dft", "energy_above_hull_meV_per_atom": 0, "magnetic_order": "none"}, "notes_on_the_results": {"notes": ["At Sn2, a coarser mesh of k-points changes the gradient by 7%.", "By Löwdin's projections, Sn3's p orbital along the axis of Vzz holds 0.78 electrons, and the two across it 1.00 each on average; Sn4's p orbital along the axis of Vzz holds 1.03 electrons, and the two across it 0.81 each on average; Sn5's p orbital along the axis of Vzz holds 0.81 electrons, and the two across it 1.01 each on average. These counts move charge from anions to cations, so they compare only between sites with like neighbours, and to about 0.03 electron. In our tests such counts followed large changes of a gradient, but not always those of about 10%.", "At Y1 and Y2, a coarser mesh of k-points may change the gradient by up to a quarter, or by 0.04 × 10²¹ V/m² where it is small.", "Where the asymmetry is near 1, Vzz's sign and axis say little.", "The remaining notes are on the crystal's structure and ground state.", "Learned potentials relaxed some other structures of this formula and put them higher, and DFT didn't calculate them, so one may still be lower."]}, "run_times": {"this_property": ["r²SCAN single point with electric field gradients, 2 runs (14 atoms): 12 s (252 k-points) and 15 s (576 k-points) on 16 vCPUs (AMD EPYC).", "r²SCAN single point (14 atoms, 252 k-points): 16 s on 16 vCPUs (AMD EPYC).", "Together these used 11 vCPU-minutes."]}}